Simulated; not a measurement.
{"formula": "Na2Mg(CO3)2", "space_group": "R-3", "property": "the bulk modulus, at the volume where the RPA's energy is least", "method": {"name": "a repeat of the RPA on the bulk modulus, starting from the crystal as relaxed in r²SCAN", "program": "our DFT code", "as_run": ["Only the RPA's energies were repeated. The cells and the curve's shape are the same in both results."], "by_quantity": ["bulk modulus: RPA; Reuss's bound; only a stand-in for this quantity"], "the_first_calculation_in_general": "Exact exchange plus correlation in the random-phase approximation (RPA), on r²SCAN's orbitals, at five volumes, without vibrations. The ground state's own method gives the curve's shape. Against measurements listed by Goldzak et al. (2022) and Levämäki et al. (2014), it missed on average by 2% for seven simple insulators, 4% for ten nonmagnetic transition metals and 7% for five soft metals. r²SCAN missed by 3, 8 and 6%. VASP gives the exchange and correlation energies, or our DFT code for a soft metal, and in a check the other repeats them. Our own scripts choose the cells, combine and extrapolate the runs, and fit the curve.", "caveats": ["The error is judged from the energies' scatter and their changes with the settings, and from the error of the volume, on which a modulus depends steeply. It leaves out the RPA's own error."]}, "notes": ["The error is judged from the energies' scatter and their changes with the settings, and from the error of the volume, on which a modulus depends steeply. It leaves out the RPA's own error. The calculations went as far as 64 k-points.", "Only the RPA's energies were repeated. The cells and the curve's shape are the same in both results."], "values": {"bulk_modulus_by_the_RPA_in_GPa": "74 (Reuss's bound; only a stand-in for this quantity)"}, "structure": {"cell": {"a": 4.929, "c": 16.25}, "sites": [["Na", "6c", 0, 0, 0.1979], ["Mg", "3a", 0, 0, 0], ["C", "6c", 0, 0, 0.4097], ["O", "18f", 0.0432, 0.451, 0.2556]], "relaxed_in": "r²SCAN", "starting_structure": "a measured one from the Crystallography Open Database"}, "notes_on_the_results": {"notes": ["Our DFT code calculated the energy by the RPA, with exact exchange, on r²SCAN's orbitals, at 8.48, 9.38, 10.36, 11.45 and 12.66 Å³ per atom. The cell's shape changes as it does under a slight pressure in r²SCAN. At each volume, r²SCAN relaxed the atoms.", "Bulk modulus by the RPA: 74 ± 6 GPa, at zero pressure and without vibrations. That is at 10.30 Å³ per atom, where its energy is least.", "From the same cells r²SCAN gives 73 GPa, at its own 10.36 Å³ per atom. The two methods' own moduli differ by no more than the error, so this doesn't settle which is the larger.", "Both methods' values here are for a cell whose shape is free, which is Reuss's bound. This crystal yields unevenly, so in r²SCAN Hill's mean, which a ground state's stiffness gives, is about 4% higher. That difference comes from the definition, and not from the method.", "At those volumes the RPA's energy lies 115, 25, 0, 22 and 61 meV per atom above the lowest of them, and r²SCAN's figures are 118, 26, 0, 20 and 58.", "r²SCAN's curve is scaled and tilted to fit the RPA's energies, which scatter about it by 0.6 meV per atom. The symmetry is kept, so nothing here tests whether the crystal is stable."], "on_the_method": {"uncertainty_of_the_calculation": {"bulk modulus": "5.4 GPa"}}}, "run_times": {"this_calculation": ["Our DFT code, r²SCAN single point, 6 runs (11 atoms, 6×6×6 k-mesh, 1,100 eV cutoff): 10 to 14 s each on 4 vCPUs (AMD EPYC), summing to 68 s.", "Our DFT code, RPA@r²SCAN total energy with its ground state, 5 runs (11 atoms, 3×3×3 k-mesh, 400 eV response cutoff): from 11 min (599 empty bands) to 46 min (809 empty bands) on 32 vCPUs, summing to 2.0 h.", "Our DFT code, RPA@r²SCAN total energy at reduced cutoffs with its ground state, 10 runs (11 atoms, 200 eV response cutoff): from 5.0 min (3×3×3 k-mesh, 212 empty bands) to 75 min (4×4×4 k-mesh, 234 empty bands) on 32 vCPUs, summing to 5.0 h.", "Together these used 223 vCPU-hours."]}}